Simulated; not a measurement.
{"formula": "Zr3Fe", "space_group": "Pnma", "property": "magnetic ground state among collinear orders", "method": {"name": "r²SCAN", "program": "dft", "known_error": "On metals of V to Ni other than oxides and halides in our tests, it told rightly whether a magnet has a net moment or is an antiferromagnet in 82 of 96, made strong magnets' net moments 14% too large on average, and gave moments to 13 of 22 that have no magnetic order. Its competing phases and elements may have used any of our builds. Put on one zero, their energies agreed within 0.13 meV per atom in nine of ten, but about one magnetic run in fifty ended in another state."}, "notes": ["The moments are spins alone, and a site's is that within a sphere whose radius is about 0.4 of its atom's shortest bond.", "A label such as Zr1 counts that element's sites, in the structure's order.", "r²SCAN puts the magnetic metals Cr, Fe and Co too low in energy beside many of their compounds, so one that has been made can seem unstable, most of all where that element is among its competing phases.", "Plain r²SCAN's moments in the antiferromagnetic metals that we tested were about right where the measured ones are large, but 1 to 2 μB too high where those are about 2 μB or less. Plain r²SCAN also gives moments, small or large, to many metals that have no magnetic order."], "caution": "Some of these results are doubtful; see the notes after them.", "values": {"magnetic_order": "antiferromagnetic", "kind_of_order_is_decided_in_this_method": true, "net_moment_μB_per_formula_unit": 0.0, "site_moments_μB": {"Zr1": [0.1, -0.1], "Fe": [0.95, -0.95]}, "list_of_orders": [{"order": "the ground state's order (spins opposed in all of the Fe–Fe pairs at 3.74 Å, 1/4 at 4.80 Å and half at 5.62 Å)", "energy_meV_per_magnetic_atom": -3.3}, {"order": "spins opposed in none of the Fe–Fe pairs at 3.74 Å, half at 4.80 Å and all at 5.62 Å (0.5 μB on Fe)", "energy_meV_per_magnetic_atom": -1.2}, {"order": "spins opposed in none of the Fe–Fe pairs at 3.74 Å, 1/4 at 4.80 Å and half at 5.62 Å (0.4 μB on Fe)", "energy_meV_per_magnetic_atom": -0.2}, {"order": "spins opposed in half of the Fe–Fe pairs at 3.74 Å, half at 4.80 Å and half at 5.62 Å (0.2 μB on Fe)", "energy_meV_per_magnetic_atom": 0.0}, {"order": "parallel spins (0.2 μB on Fe)", "energy_meV_per_magnetic_atom": 0}]}, "structure": {"cell": {"a": 6.195, "b": 9.033, "c": 5.777}, "sites": [["Zr", "4c", 0.0399, 0.25, 0.1445], ["Zr", "8d", 0.178, 0.0624, 0.6724], ["Fe", "4c", 0.3877, 0.25, 0.9321]], "relaxed_in": "r²SCAN", "starting_structure": "a calculated one from the Alexandria database"}, "ground_state": {"method": "r²SCAN", "program": "dft", "energy_above_hull_meV_per_atom": 113}, "notes_on_the_results": {"notes": ["By their coarse meshes of k-points, the list's energies can be several meV off.", "Another structure of this formula, a measured one (COD 1527778) in space group Cmcm, lies 32 meV per atom below the crystal.", "Spins are opposed in all of the Fe–Fe pairs at 3.74 Å and in 1/4 at 4.80 Å. The spins form (011) layers 1.8 to 3.1 Å apart, two up and two down.", "This is the lowest state found from 22 collinear starts. The list's distances and energies, per Fe, are from rougher runs with fewer k-points, on the structure relaxed from parallel spins. With the two compared states relaxed and with the full k-points, this state lies 5.6 meV per Fe below the state without moments. The list leaves out further states, from +0.1 up."]}}